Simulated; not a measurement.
{"formula": "Mg2Si", "space_group": "Pnma", "property": "optical response and colour of a metal", "method": {"name": "r²SCAN", "program": "dft", "known_error": "In our tests on 21 metals, its reflectance near 633 nm missed the measured one by 4 percentage points in the median, but by 19 to 28 in copper, TiN and AuAl₂, and in an earlier test by 38 in VN."}, "notes": ["The spectrum is that of independent particles, without local fields or spin–orbit coupling. The free electrons' damping isn't calculated, but taken as 0.1 eV. The transitions between bands are smeared by 0.1 eV, and their lifetimes, which would smooth peaks and dips, are left out.", "A reflectance is a flat surface's at normal incidence, and the colour is that of its mirror reflection in daylight. They and ε are means over polarisations. The film is free-standing and has that mean ε, and the sunlight is AM1.5G. The sphere is far smaller than the wavelength, and a value for a range is a mean over photon energy.", "The lowest plasmon is taken as the first energy at which ε₁ rises through zero with an ε₂ under 2, or under 5 if that zero is sharp. The strongest peak of energy loss can lie far higher. Over 8 eV ε₁ often grazes zero, so the plasmon can be many eV wide, and another zero could have counted. Its energy hasn't been tested against measurement."], "values": {"unscreened_plasma_energy_of_free_electrons_eV": 2.24, "least_unscreened_plasma_energy_over_polarisations_eV": 1.89, "polarisation_of_plasmon_and_onset": "along a", "lowest_plasmon_eV": 13.92, "interband_onset_eV": null, "reflectance_percent": {"450 nm": 63, "550 nm": 57, "633 nm": 55, "650 nm": 55}, "permittivity_at_633_nm": {"ε1": 23, "ε2": 28}, "interband_ε2": {"0.5 eV": 3.3, "0.75 eV": 1.3, "1 eV": 3.3, "1.25 eV": 8.9, "1.5 eV": 17, "2 eV": 29, "3 eV": 33, "5 eV": 4.8}, "colour_CIELAB": {"L*": 80, "a*": 1, "b*": -5, "C*": 5}, "sunlight_absorbed_by_an_opaque_piece_percent": 47, "daylight_through_a_10_nm_film_percent": 13, "width_of_hyperbolic_range_eV": 0.0, "absorption_of_a_small_sphere_in_water_um2_per_um3": {"400 to 700 nm": 6.2, "700 to 1350 nm": 1.4}, "mean_interband_ε2_from_800_to_2500_nm": 6.1}, "structure": {"cell": {"a": 6.993, "b": 4.197, "c": 7.992}, "sites": [["Mg", "4c", 0.0315, 0.25, 0.1661], ["Mg", "4c", 0.1402, 0.25, 0.5612], ["Si", "4c", 0.253, 0.25, 0.8759]], "relaxed_in": "r²SCAN", "starting_structure": "a calculated one from the Open Quantum Materials Database"}, "ground_state": {"method": "r²SCAN", "program": "dft", "energy_above_hull_meV_per_atom": 89, "magnetic_order": "none"}, "notes_on_the_results": {"notes": ["The free electrons' plasma energy is 2.24 eV (2.5 along a, 2.3 along b and 1.9 along c). The plasmon is given for light polarised along a, where the crystal conducts best. That polarisation's ε₁ first rises through zero at 0.49 eV, but with an ε₂ of 13 that is too damped to count as a plasmon. The lowest zero that is sharp, or has little loss, is the plasmon at 13.92 eV. By axis, the lowest plasmons are: none under 8 eV (a zero at 0.49 eV is too damped) along a, 0.52 eV along b and none under 8 eV (a zero at 0.41 eV is too damped) along c.", "Up to 8 eV, the mean ε₂ of the transitions between bands has a local peak of 39 at 2.7 eV. For light polarised along a, the ε₂ of the transitions between bands is already over 1 at 0.3 eV, the lowest energy that is looked at, so no onset is given. A clear window, in which it stays under 1 just above the plasmon, is looked for only where the plasmon lies under 5 eV.", "At 633 nm, depending on the polarisation, it reflects 60% along a, 52% along b and 54% along c, a contrast of 8 points.", "The absorption of a small sphere of it in water has no strong, clear peak between 0.5 and 5 eV, but rises to 60 μm² per μm³ by 5 eV. The sphere's plasmon needs ε₁ near −3.5 and a small ε₂.", "From 2.66 eV to 2.87 eV, ε₁ is negative for one polarisation and positive for another, and that is the widest of several such stretches. But to count as hyperbolic it has to be larger in size than ε₂ in both, and no such range is 0.05 eV wide. Within that stretch it comes nearest at 2.75 eV, where ε is −3.5 + 32i along a, 3.9 + 41i along b and 4.5 + 40i along c.", "The remaining notes are on the crystal's structure and ground state.", "The crystal lies 89 meV per atom above another structure of this formula, a measured one (COD 1537740) in space group Fm-3m."]}, "run_times": {"this_property": ["r²SCAN single point with independent-particle optics (12 atoms, 270 k-points, 68 empty bands): 40 min on 4 vCPUs (Intel Xeon)."]}}